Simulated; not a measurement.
{"formula": "AuSn4", "space_group": "Ccce", "property": "relaxed structure and ground state", "method": {"name": "PBE", "program": "VASP 6.6.1", "in_general": "The crystal is relaxed with density functional theory in VASP, a plane-wave PAW code, using PBE, a GGA functional, with spin. DFT starts from a learned potential's guess (PET-MAD or PET-OMat) where that lies near the starting structure, and from the starting structure too where the guess goes far. A few collinear magnetic orders are tried wherever a moment survives, and the relaxation keeps the starting symmetry unless such an order lowers it. All this is at 0 K, for perfectly ordered crystals, without zero-point energy, spin–orbit coupling, a Hubbard U or long-range dispersion forces. VASP gives the energies, forces and stresses, and our own optimiser moves the atoms and the cell, with the stress corrected for the finite cutoff."}, "structure": {"origin_choice": 2, "cell": {"a": 6.585, "b": 12.047, "c": 6.628}, "sites": [["Au", "4a", 0, 0.25, 0.25], ["Sn", "16i", 0.1631, 0.1191, 0.5811]], "relaxed_in": "PBE", "starting_structure": "a calculated one from the Materials Project", "before_relaxation": {"space_group": "Ccce", "origin_choice": 2, "cell": {"a": 6.494, "b": 11.966, "c": 6.567}, "sites": [["Au", "4a", 0, 0.25, 0.25], ["Sn", "16i", 0.1645, 0.119, 0.5827]]}}, "values": {"volume_Å3_per_atom": 26.29, "density_g_per_cm3": 8.49, "formation_energy_eV_per_atom": -0.071, "band_gap_eV": 0.0, "magnetic_order": "none"}, "measured": ["Measured at an unlisted temperature, in space group Aea2: a = 6.512 Å, b = 6.516 Å and c = 11.707 Å (Journal of the Less Common Metals, 1984; COD 1510307). The relaxed volume is 5.8% larger. The relaxed crystal is more symmetric than the measured one: its cell's shape differs by strains of up to 1.0%, and its atoms are displaced by up to 0.09 Å."], "notes_on_the_results": {"notes": ["Relaxed AuSn₄: space group Ccce, 10 atoms in the primitive cell, 26.29 Å³ per atom, 8.49 g/cm³", "Neighbours: Au has 8 Sn (4 at 2.91 and 4 at 2.94 Å) [square antiprism]. Sn has 2 Au at 2.91 and 2.94 Å and 7 Sn at 3.09 to 3.52 Å.", "Formation energy: −0.071 eV per atom, from fcc Au (space group Fm-3m) and grey Sn (space group Fd-3m).", "Magnetism: no moments survive from a start with parallel spins.", "Band gap (PBE): none, so it is a metal. The density of states at the Fermi level, averaged over about 0.1 eV, is 0.45 per eV per atom."]}, "run_times": {"this_calculation": ["The learned potential PET-MAD, first guess at the structure, which DFT may not use (10 atoms): 12 s on 4 vCPUs (AMD EPYC).", "VASP, PBE single point, 2 runs (10 atoms): 47 s (3×3×3 k-mesh, spin-polarised, light settings) and 84 s (180 k-points) on 16 vCPUs (Intel Xeon).", "The learned potential PET-OMat, finite-difference Hessian to precondition DFT's relaxation (10 atoms): 13 s on 4 vCPUs (AMD EPYC).", "VASP, PBE relaxation (10 atoms, 96 k-points, 4 steps): 3.0 min on 16 vCPUs (Intel Xeon).", "VASP, PBE single point with band energies (10 atoms, 180 k-points, bands at 100 k-points): 4.2 min on 16 vCPUs (AMD EPYC).", "Together these used 2.5 vCPU-hours."]}}